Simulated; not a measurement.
{"formula": "CaMg2As2", "space_group": "P-3m1", "property": "surface energy and band edges", "of": {"face": "(1 0 -1 2)", "termination": "As, with Mg at 0.27 Å beneath it as cut"}, "method": {"name": "r²SCAN on a slab, with HSE06 for the band edges that are marked so", "program": "dft", "known_error": "In our tests on ten faces, ionisation energies were on average 0.4 eV off in HSE06 and 0.8 in r²SCAN, and up to 1.1 and 1.7 too low (MgO), and seven faces' affinities 0.3 and 0.4 eV off on average, and up to 0.9 and 1.2; the surface energy is untested."}, "notes": ["The cut breaks 8.9 Mg–As (2.64 to 2.73 Å) and 4.4 Ca–As (3.08 Å) bonds per nm², for the two new faces together.", "The slab is bare and stoichiometric. A learned potential (PET-OMat) chose its cut and starting positions, from which r²SCAN relaxed it, with its middle held. A reconstruction may have been missed.", "The remaining notes are on the crystal's structure and ground state.", "The gap in r²SCAN is typically 20 to 30% too narrow, by our tests."], "values": {"surface_energy_J_per_m2": 0.83, "ionisation_energy_eV": 4.55, "electron_affinity_eV": 2.88, "ionisation_energy_hse06_eV": 4.71, "electron_affinity_hse06_eV": 2.8, "gap_at_face_eV": 1.67, "tensile_surface_stress_averaged_over_directions_N_per_m": 0.1, "outer_atoms_move_out_from_slab_middle_A": {"As": -0.05}}, "structure": {"cell": {"a": 4.347, "c": 7.117}, "sites": [["Ca", "1a", 0, 0, 0], ["Mg", "2d", "1/3", "2/3", 0.3662], ["As", "2d", "1/3", "2/3", 0.7492]], "relaxed_in": "r²SCAN", "starting_structure": "a measured one from the Crystallography Open Database", "slab": {"atoms": 40, "thickness_A": 20.7, "surface_cell": {"a": 4.35, "b": 10.36, "gamma": 90.0}}}, "ground_state": {"method": "r²SCAN", "program": "dft", "energy_above_hull_meV_per_atom": 0, "magnetic_order": "none"}, "notes_on_the_results": {"notes": ["Another cut of this face gives 0.8 J/m²."]}, "run_times": {"this_property": ["The learned potential PET-OMat, first guess at the structure, which DFT may not use (5 atoms): 11 s on 4 vCPUs (Intel Xeon).", "The learned potential PET-OMat, screening and relaxations of candidate slabs, 3 runs (at most 128 atoms): from 20 s (1 face) to 2.5 min (12 faces) on 16 vCPUs (AMD EPYC), summing to 3.9 min.", "r²SCAN relaxation in a fixed cell, 3 runs (cell with vacuum): from 8 s (10 atoms, 16 k-points, 4 steps) to 39 s (25 atoms, 8 k-points, 5 steps) on 4 vCPUs, summing to 58 s.", "r²SCAN relaxation in a fixed cell, 4 runs (cell with vacuum): from 17 s (30 atoms, 8 k-points, 4 steps) to 59 s (80 atoms, 4 k-points, 5 steps) on 16 vCPUs (AMD EPYC), summing to 2.0 min.", "r²SCAN relaxation in a fixed cell (60 atoms, 4 k-points, cell with vacuum, 4 steps): 4 s on one H100 GPU.", "r²SCAN single point, 12 runs: from 2 s (5 atoms, 100 k-points) to 91 s (60 atoms, 6 k-points, cell with vacuum) on 4 vCPUs, summing to 4.3 min.", "r²SCAN single point, 4 runs (cell with vacuum): from 18 s (40 atoms, 10 k-points) to 39 s (80 atoms, 6 k-points) on 16 vCPUs (AMD EPYC), summing to 1.7 min.", "r²SCAN single point with band energies, 3 runs (cell with vacuum): from 61 s (40 atoms, 10 k-points, bands at 21 k-points) to 2.5 min (35 atoms, 15 k-points, bands at 35 k-points) on 16 vCPUs, summing to 5.2 min.", "r²SCAN single point with band energies, 3 runs: from 5 s (5 atoms, 75 k-points, bands at 1 k-point) to 18 s (15 atoms, 25 k-points, bands at 16 k-points, cell with vacuum) on 4 vCPUs (AMD EPYC), summing to 29 s.", "HSE06 single point with band energies (5 atoms, 108 k-points, bands at 2 k-points): 13 s on 16 vCPUs (AMD EPYC).", "HSE06 single point, 3 runs (cell with vacuum): from 16 s (10 atoms, 9 k-points) to 8.6 min (30 atoms, 6 k-points) on 16 vCPUs (AMD EPYC), summing to 14 min.", "HSE06 single point (60 atoms, 4 k-points, cell with vacuum): 2.3 h on 32 vCPUs (AMD EPYC).", "Together these used 82 vCPU-hours and 4 s of an H100.", "These runs were for 4 cuts of its faces together."]}}